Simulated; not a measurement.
{"material": "amorphous InGaZnO₄", "defect": "Sr in place of Zn", "method": "These results are calculated by density functional theory, in the hybrid HSE06 unless a key names another functional. The film is modelled by 6 periodic cells, with no surface, which were chosen from 8 for a low energy and a wide gap. First the learned potential PET-MAD-S 1.6 quenched them from the melt at about 60 K/ps, with springs to keep hot anions from pairing. r²SCAN then aged each by keeping whichever of over 100 local disturbances lowered it, and r²SCAN+rVV10 relaxed it to zero stress. Plain r²SCAN then relaxed its atoms once more. Each site is a random Zn atom of a cell. The film only relaxes about the defect, and isn't melted or annealed with it, so an impurity that was there during growth may be bonded otherwise. Our plane-wave PAW DFT code relaxed each charge at fixed volume and spin, first in r²SCAN (500 eV) from distorted starts and from the neighbouring charges' structures, and then in HSE06 (450 eV) from the best of those, at the k-point (¼, ¼, ¼), with Γ too for the band edges. Spin–orbit coupling and zero-point motion are left out. Charged cells have Kumagai and Oba's correction, and vertical levels that of Gake et al., both in our own code, with the film's dielectric constants from perturbation theory in r²SCAN, at Γ in one to three of its cells.", "known_error": "In our tests, mostly on vacancies, H and main-group guests in oxides and nitrides, a site's thermodynamic level in HSE06 moved by 0.05 eV in VASP at the same structures (root mean square), by 0.2 in a cell four times as large, and by 0.2 with 60% more starts, which moved a mean of six sites by 0.1. Most hardly moved, and a few by 1 eV or more. Those starts moved HSE06's vertical levels by 0.4 eV, and formation energies in both HSE06 and r²SCAN by 0.2, apart from two sites in Si₃N₄. Where we compared them, HSE06's gaps of such cells lay from about 1.5 eV under measured ones (SiO₂ and AlN) to about 1 over (Nb₂O₅), so whether a level near an edge is in a real film's gap isn't settled.", "check_against_measurements": "In HSE06, eleven vertical levels in amorphous oxides were 0.9 eV from measured absorption, photoemission and detrapping energies (root mean square), which misses our bar of 0.6, though an absorption also has the attraction that these leave out. The error in a change was 1.2 eV, against 2.1 for predicting none. HSE06's thermodynamic levels in two silicate glasses failed against redox potentials in melts: under 80% of pairs were in order, and changes were worse than predicting none. A melt compensates each charge and these cells don't, and the errors follow the defect's charge, by about 1 eV for each unit.", "definitions": "A level is the Fermi level at which two relaxed charges are equal in energy, whatever barrier lies between them. A vertical level keeps the atoms of its first charge, and has no attraction between electron and hole. Each method's edges are its own highest filled and lowest empty levels of the same cell with nothing added. They can be tail states, and they and the film's own traps can lie on the miscoordinated atoms that a fast quench leaves. U is the level at which a charge gains an electron less that at which it loses one. It is given only at sites where every carrier is on or beside the defect, and the spin on the Sr changes in both steps with no bond between anions made or broken, so its mean needn't be the difference of the mean levels. A carrier counts as spread if under about half of it lies in a sphere of 15 atoms' volume. So small a cell can't hold a shallow, hydrogen-like state. A state with no unpaired electron is spin-restricted. Each method has its own state of each charge, which is the lowest that it found, except that one with a spread carrier has to be 0.7 eV lower to count, and one with a carrier trapped elsewhere 0.5 eV. Charges that weren't tried can be lower, as the film itself can trap further carriers. A bond is any contact within 0.45 Å of the covalent radii's sum that no third atom bridges at over 80°. Formation energies have the Fermi level at the method's own valence edge, and exchange atoms with fcc Sr and hcp Zn. They leave out what the glass itself gained, where undoing the defect shows a gain. If the Sr held all the change, its formal valence would be the charge plus 2. An atom's spin or share is that in its Voronoi cell.", "charges_tried": ["+1", "0", "−1"], "site": "6 of 6", "place_angstrom": [0.63, 10.22, 6.4], "bonds_of_the_Zn_that_was_there_in_r2scan": "O at 1.86, O at 1.94, O at 1.98, O at 1.99 Å", "the_host_cells_atoms_by_number_of_bonds_in_r2scan": {"Ga": {"4": 10, "5": 4, "6": 1}, "In": {"5": 8, "6": 7}, "O": {"3": 29, "4": 31}, "Zn": {"3": 1, "4": 10, "5": 4}}, "structure_before_relaxing_made_from_the_r2scan_host": {"lattice_angstrom": [[10.852, 0.009, 0.116], [0.005, 11.096, 0.023], [0.115, 0.02, 10.898]], "positions_angstrom": {"Ga1": [1.98, 8.16, 0.97], "Ga2": [5.51, 4.21, 3.62], "Ga3": [10.78, 1.68, 2.45], "Ga4": [3.16, 4.22, 8.77], "Ga5": [2.85, 0.72, 4.8], "Ga6": [7.01, 8.14, 6.9], "Ga7": [9.15, 3.21, 10.74], "Ga8": [-0.01, 5.17, 2.72], "Ga9": [3.76, 7.09, 9.47], "Ga10": [5.55, 5.18, 7.57], "Ga11": [4.86, 7.73, 2.02], "Ga12": [4.9, 6.99, 5.09], "Ga13": [1.64, 10.48, 9.37], "Ga14": [3.97, 1.52, 7.95], "Ga15": [0.06, 2.41, 5.04], "In16": [0.74, 5.44, 10.12], "In17": [9.33, 0.13, 10.84], "In18": [3.83, 9.48, 6.91], "In19": [6.89, 8.58, 10.39], "In20": [1.81, 6.89, 6.87], "In21": [9.7, 8.4, 8.48], "In22": [9.42, 7.43, 0.89], "In23": [0.25, 2.29, 8.01], "In24": [10.63, 9.72, 3.07], "In25": [7.03, 9.74, 2.78], "In26": [8.84, 0.07, 5.67], "In27": [7.78, 1.88, 2.81], "In28": [2.65, 11.22, 1.82], "In29": [6.36, 1.34, 10.68], "In30": [6.59, 5.05, 0.94], "O31": [7.24, 0.03, 4.24], "O32": [2.4, 2.44, 8.46], "O33": [6.36, 2.83, 1.26], "O34": [9.89, 6.07, 4.13], "O35": [5.69, 9.21, 1.35], "O36": [6.45, 10.56, 9.72], "O37": [4.61, 5.48, 9.2], "O38": [4.25, 0.77, 0.54], "O39": [7.52, 0.29, 1.38], "O40": [4.84, 8.38, 10.06], "O41": [3.23, 7.75, 5.34], "O42": [2.32, 6.85, 10.66], "O43": [8.4, 1.73, 9.76], "O44": [2.53, 4.11, 10.57], "O45": [-0.14, 0.96, 6.41], "O46": [4.26, 1.05, 6.19], "O47": [8.71, 8.5, 2.8], "O48": [10.74, 3.49, 9.83], "O49": [7.59, 7.55, 8.59], "O50": [2.96, 8.03, 8.11], "O51": [9.97, 6.67, 9.68], "O52": [7.92, 4.44, 10.33], "O53": [2.38, 10.36, 5.8], "O54": [7.41, 1.24, 6.77], "O55": [4.79, 6.08, 1.21], "O56": [9.07, 9.21, 10.45], "O57": [1.63, 5.49, 5.31], "O58": [1.62, 2.02, 1.53], "O59": [10.26, 9.62, 5.09], "O60": [10.41, 0.04, 1.59], "O61": [4.02, 0.57, 3.37], "O62": [1.85, 5.41, 2.53], "O63": [0.33, 8.14, 1.71], "O64": [2.05, 2.44, 4.96], "O65": [2.31, 9.88, 11.06], "O66": [9.35, 2.55, 1.52], "O67": [4.03, 3.65, 2.54], "O68": [5.84, 9.59, 6.77], "O69": [3.09, 8.12, 2.42], "O70": [3.36, 10.88, 8.65], "O71": [6.24, 2.58, 4.07], "O72": [5.53, 6.85, 6.8], "O73": [7.85, 7.39, 5.49], "O74": [10.42, 3.55, 6.54], "O75": [10.58, 7.14, 6.85], "O76": [5.79, 7.75, 3.66], "O77": [4.19, 3.95, 7.16], "O78": [1.3, 11.23, 3.43], "O79": [8.48, 9.68, 7.24], "O80": [10.24, 5.44, 1.14], "O81": [9.61, 1.44, 4.08], "O82": [7.25, 4.56, 7.67], "O83": [7.41, 6.98, 0.69], "O84": [0.5, 0.83, 9.68], "O85": [4.46, 5.23, 4.71], "O86": [0.61, 9.52, 8.22], "O87": [7.01, 5.08, 3.0], "O88": [1.76, 5.32, 8.25], "O89": [5.48, 2.07, 8.86], "O90": [0.21, 3.41, 3.37], "Zn91": [6.93, 10.81, 7.91], "Zn92": [4.45, 10.25, 10.31], "Zn93": [3.23, 5.01, 1.14], "Zn94": [7.74, 6.73, 3.68], "Zn95": [10.51, 5.32, 5.87], "Zn96": [1.59, 2.38, 10.54], "Zn97": [7.19, 2.69, 8.01], "Zn98": [9.67, 7.8, 5.23], "Zn99": [2.2, 3.36, 3.05], "Zn100": [2.99, 4.13, 5.66], "Zn101": [5.96, 1.13, 5.34], "Zn102": [4.82, 1.91, 2.2], "Zn103": [8.26, 5.74, 8.96], "Zn104": [2.43, 6.71, 3.83], "Sr105": [0.63, 10.22, 6.4]}}, "gap_in_hse06_ev": 2.77, "gap_in_r2scan_ev": 1.54, "levels": [{"charges": "+1/0", "above_valence_edge_in_hse06_ev": 0.93, "below_conduction_edge_in_hse06_ev": 1.84, "above_valence_edge_in_r2scan_ev": 0.08, "notes_on_hse06": ["Here the spin changes on the atoms beside the Sr, and hardly on the Sr itself."]}, {"charges": "0/−1", "above_valence_edge_in_hse06_ev": null, "below_conduction_edge_in_hse06_ev": null, "notes_on_hse06": ["Here there is no value, as a carrier is spread over the cell at charge −1."]}], "vertical_levels": [{"from_charge": "+1", "to_charge": "0", "above_valence_edge_in_hse06_ev": 2.26, "below_conduction_edge_in_hse06_ev": 0.51}, {"from_charge": "0", "to_charge": "+1", "above_valence_edge_in_hse06_ev": -0.16, "below_conduction_edge_in_hse06_ev": 2.93, "notes_on_hse06": ["Here it lies within the valence band."]}], "states_in_hse06": [{"charge": "+1", "unpaired_electrons": 1, "carriers": "on or beside the defect", "lowest_of_the_charges_tried_at_fermi_levels": "below 0.93 eV", "formation_energy_in_r2scan_ev": -2.43, "correction_included_in_hse06_ev": 0.12, "bonds_of_the_added_Sr": "O at 2.27, O at 2.41, O at 2.43, O at 2.57, O at 2.72, O at 2.74, O at 2.84 Å", "atoms_with_most_spin": [{"atom": "O78", "spin": 0.94, "from_the_added_atom_angstrom": 2.7, "bonds": "In at 2.12, In at 2.31, Sr at 2.72 Å"}], "other_minima": [{"uncorrected_energy_over_this_in_hse06_ev": 0.24, "unpaired_electrons": 1}, {"uncorrected_energy_over_this_in_hse06_ev": 0.31, "unpaired_electrons": 1, "carriers": "some trapped elsewhere in the film"}], "unpaired_electrons_tried_in_either_method": [1], "starts": {"HSE06": 5, "r²SCAN": 18}, "largest_force_ev_per_angstrom": 0.023, "relaxed_positions_of_atoms_that_moved_over_0.15_angstrom": {"Ga1": [1.81, 8.14, 0.97], "Ga4": [3.38, 4.24, 8.82], "Ga5": [3.44, 0.66, 4.97], "Ga6": [7.14, 8.39, 6.81], "Ga9": [3.61, 7.13, 9.49], "Ga10": [5.55, 5.6, 7.53], "Ga11": [4.7, 7.83, 1.98], "Ga12": [4.66, 7.33, 5.04], "Ga15": [0.18, 2.19, 5.1], "In17": [9.06, -0.01, 11.0], "In18": [4.22, 9.32, 7.47], "In19": [6.81, 8.58, 10.22], "In20": [1.88, 6.56, 6.84], "In22": [9.25, 7.29, 0.76], "In23": [0.4, 2.21, 8.08], "In24": [10.21, 9.55, 2.88], "In25": [6.74, 9.87, 2.81], "In26": [9.0, 0.06, 5.7], "In28": [2.82, 10.8, 1.98], "In29": [6.35, 1.51, 10.61], "In30": [6.44, 5.04, 0.82], "O32": [2.56, 2.6, 7.97], "O34": [10.01, 5.98, 4.16], "O35": [5.57, 9.22, 1.15], "O37": [4.7, 5.66, 9.26], "O38": [4.04, 0.91, 0.5], "O39": [7.32, 0.35, 1.46], "O40": [4.79, 8.54, 9.58], "O41": [2.83, 7.54, 5.18], "O43": [8.45, 1.6, 9.9], "O44": [2.82, 3.84, 10.58], "O45": [0.03, 0.81, 6.45], "O46": [4.52, 1.6, 6.17], "O47": [8.34, 8.46, 2.52], "O48": [10.6, 3.56, 9.68], "O49": [7.62, 7.63, 8.44], "O50": [2.78, 7.96, 8.05], "O52": [7.76, 4.26, 10.23], "O53": [3.24, 10.25, 5.89], "O54": [7.65, 1.41, 6.86], "O57": [1.73, 4.95, 5.5], "O58": [1.69, 1.64, 1.86], "O59": [9.94, 9.46, 4.85], "O61": [4.23, 0.48, 3.31], "O63": [0.12, 8.08, 1.55], "O64": [2.13, 2.05, 4.87], "O68": [6.05, 9.9, 6.83], "O69": [3.03, 8.55, 2.27], "O71": [6.42, 2.81, 4.15], "O72": [5.36, 7.3, 6.76], "O74": [10.49, 3.37, 6.55], "O75": [10.73, 7.2, 6.81], "O76": [5.59, 8.12, 3.63], "O77": [4.27, 4.36, 7.13], "O78": [1.41, 10.31, 3.49], "O79": [8.63, 9.74, 7.26], "O81": [9.82, 1.31, 4.05], "O82": [7.2, 4.85, 7.57], "O83": [7.32, 6.82, 0.24], "O84": [1.0, 1.09, 9.79], "O85": [4.55, 5.57, 4.55], "O86": [0.54, 9.63, 8.46], "O87": [6.93, 5.26, 2.84], "O88": [1.91, 5.32, 8.48], "O89": [5.48, 2.25, 8.85], "Zn91": [7.21, 10.99, 8.03], "Zn92": [4.51, 10.29, 10.45], "Zn94": [7.46, 6.93, 3.58], "Zn95": [10.56, 5.06, 5.76], "Zn96": [2.34, 2.01, 10.87], "Zn97": [7.06, 3.0, 7.82], "Zn98": [9.63, 7.58, 5.24], "Zn99": [2.23, 3.14, 3.15], "Zn100": [2.9, 3.5, 6.09], "Zn101": [6.27, 1.34, 5.45], "Zn104": [2.61, 5.95, 4.05], "Sr105": [1.07, 9.59, 6.09]}}, {"charge": "0", "unpaired_electrons": 0, "lowest_of_the_charges_tried_at_fermi_levels": "above 0.93 eV", "formation_energy_in_r2scan_ev": -2.34, "bonds_of_the_added_Sr": "O at 2.26, O at 2.42, O at 2.50, O at 2.53, O at 2.61, O at 2.80, O at 2.81 Å", "other_minima": [{"uncorrected_energy_over_this_in_hse06_ev": 0.06, "unpaired_electrons": 0}], "unpaired_electrons_tried_in_either_method": [0], "starts": {"HSE06": 2, "r²SCAN": 9}, "largest_force_ev_per_angstrom": 0.024, "relaxed_positions_of_atoms_that_moved_over_0.15_angstrom": {"Ga4": [3.37, 4.23, 8.82], "Ga5": [3.35, 0.68, 4.98], "Ga6": [7.14, 8.38, 6.82], "Ga10": [5.55, 5.6, 7.54], "Ga11": [4.73, 7.81, 1.99], "Ga12": [4.69, 7.33, 5.06], "Ga15": [0.13, 2.22, 5.08], "In17": [8.99, -0.01, 11.01], "In18": [4.2, 9.33, 7.52], "In19": [6.82, 8.57, 10.23], "In20": [1.88, 6.58, 6.87], "In22": [9.27, 7.33, 0.79], "In23": [0.39, 2.22, 8.06], "In24": [10.4, 9.63, 2.93], "In25": [6.8, 9.84, 2.82], "In28": [2.67, 10.8, 2.11], "In29": [6.29, 1.51, 10.63], "In30": [6.46, 5.03, 0.83], "O32": [2.55, 2.61, 7.97], "O35": [5.63, 9.19, 1.17], "O37": [4.72, 5.64, 9.27], "O38": [4.04, 0.91, 0.52], "O39": [7.3, 0.37, 1.49], "O40": [4.79, 8.53, 9.63], "O41": [2.85, 7.57, 5.21], "O42": [2.31, 6.75, 10.78], "O43": [8.41, 1.6, 9.89], "O44": [2.82, 3.84, 10.58], "O45": [-0.02, 0.83, 6.41], "O46": [4.47, 1.62, 6.16], "O47": [8.39, 8.44, 2.54], "O48": [10.59, 3.56, 9.67], "O49": [7.62, 7.62, 8.45], "O50": [2.81, 7.93, 8.09], "O52": [7.77, 4.26, 10.23], "O53": [3.21, 10.32, 6.0], "O54": [7.6, 1.41, 6.87], "O57": [1.72, 4.99, 5.51], "O58": [1.67, 1.72, 1.81], "O59": [9.82, 9.46, 4.84], "O61": [4.18, 0.49, 3.34], "O63": [0.15, 8.1, 1.55], "O64": [2.09, 2.11, 4.89], "O67": [4.01, 3.68, 2.69], "O68": [6.04, 9.88, 6.86], "O69": [3.06, 8.5, 2.25], "O70": [3.47, 10.96, 8.77], "O71": [6.41, 2.82, 4.17], "O72": [5.36, 7.3, 6.78], "O74": [10.48, 3.39, 6.55], "O75": [10.72, 7.18, 6.79], "O76": [5.61, 8.1, 3.64], "O77": [4.25, 4.38, 7.13], "O78": [1.3, 10.48, 3.57], "O82": [7.2, 4.84, 7.59], "O83": [7.35, 6.81, 0.24], "O84": [1.0, 1.08, 9.75], "O85": [4.54, 5.57, 4.54], "O86": [0.59, 9.61, 8.39], "O87": [6.93, 5.26, 2.85], "O88": [1.89, 5.31, 8.48], "O89": [5.45, 2.26, 8.85], "Zn91": [7.19, 10.99, 8.05], "Zn92": [4.48, 10.27, 10.56], "Zn94": [7.49, 6.93, 3.58], "Zn95": [10.56, 5.11, 5.8], "Zn96": [2.35, 1.99, 10.85], "Zn97": [7.05, 2.99, 7.84], "Zn98": [9.59, 7.59, 5.22], "Zn99": [2.21, 3.17, 3.14], "Zn100": [2.88, 3.52, 6.09], "Zn101": [6.21, 1.33, 5.44], "Zn102": [4.68, 1.95, 2.15], "Zn103": [8.19, 5.8, 9.08], "Zn104": [2.6, 5.99, 4.06], "Sr105": [1.06, 9.61, 5.93]}}, {"charge": "−1", "unpaired_electrons": 1, "carriers": "some spread over the cell", "bonds_of_the_added_Sr": "O at 2.27, O at 2.42, O at 2.50, O at 2.52, O at 2.60, O at 2.78, O at 2.82 Å", "atoms_with_most_spin": [{"atom": "In25", "spin": 0.03, "from_the_added_atom_angstrom": 6.1, "bonds": "O at 2.08, O at 2.14, O at 2.14, O at 2.14, O at 2.27 Å"}], "other_minima": [{"uncorrected_energy_over_this_in_hse06_ev": 0.05, "unpaired_electrons": 1}], "unpaired_electrons_tried_in_either_method": [1], "starts": {"HSE06": 3, "r²SCAN": 18}, "largest_force_ev_per_angstrom": 0.023, "relaxed_positions_of_atoms_that_moved_over_0.15_angstrom": {"Ga4": [3.37, 4.23, 8.81], "Ga5": [3.36, 0.68, 4.98], "Ga6": [7.14, 8.38, 6.81], "Ga10": [5.55, 5.6, 7.54], "Ga11": [4.72, 7.81, 1.99], "Ga12": [4.67, 7.34, 5.05], "Ga15": [0.13, 2.21, 5.07], "In17": [9.01, -0.01, 11.0], "In18": [4.21, 9.33, 7.52], "In19": [6.82, 8.58, 10.22], "In20": [1.88, 6.58, 6.87], "In22": [9.26, 7.33, 0.79], "In23": [0.38, 2.21, 8.06], "In24": [10.39, 9.63, 2.92], "In25": [6.8, 9.86, 2.82], "In28": [2.67, 10.79, 2.11], "In29": [6.29, 1.51, 10.63], "In30": [6.44, 5.02, 0.81], "O32": [2.55, 2.61, 7.96], "O35": [5.62, 9.2, 1.16], "O37": [4.72, 5.63, 9.27], "O38": [4.03, 0.91, 0.52], "O39": [7.3, 0.37, 1.48], "O40": [4.79, 8.53, 9.62], "O41": [2.84, 7.57, 5.21], "O42": [2.31, 6.74, 10.77], "O43": [8.4, 1.6, 9.88], "O44": [2.81, 3.84, 10.58], "O45": [-0.01, 0.82, 6.41], "O46": [4.47, 1.62, 6.17], "O47": [8.38, 8.44, 2.53], "O48": [10.58, 3.56, 9.66], "O49": [7.61, 7.62, 8.45], "O50": [2.81, 7.93, 8.09], "O52": [7.76, 4.25, 10.21], "O53": [3.22, 10.31, 6.0], "O54": [7.61, 1.41, 6.87], "O57": [1.71, 4.99, 5.5], "O58": [1.67, 1.72, 1.82], "O59": [9.82, 9.45, 4.84], "O61": [4.18, 0.49, 3.34], "O63": [0.15, 8.09, 1.56], "O64": [2.09, 2.11, 4.89], "O68": [6.04, 9.88, 6.85], "O69": [3.06, 8.5, 2.27], "O70": [3.48, 10.96, 8.77], "O71": [6.41, 2.84, 4.17], "O72": [5.36, 7.3, 6.77], "O74": [10.47, 3.39, 6.54], "O75": [10.71, 7.17, 6.78], "O76": [5.6, 8.11, 3.64], "O77": [4.24, 4.4, 7.12], "O78": [1.3, 10.49, 3.57], "O82": [7.2, 4.85, 7.58], "O83": [7.35, 6.8, 0.22], "O84": [1.0, 1.08, 9.75], "O85": [4.53, 5.58, 4.53], "O86": [0.59, 9.61, 8.38], "O87": [6.92, 5.27, 2.84], "O88": [1.89, 5.3, 8.47], "O89": [5.44, 2.27, 8.86], "Zn91": [7.2, 10.99, 8.05], "Zn92": [4.48, 10.26, 10.56], "Zn94": [7.48, 6.94, 3.57], "Zn95": [10.55, 5.11, 5.81], "Zn96": [2.37, 1.98, 10.85], "Zn97": [7.07, 2.99, 7.88], "Zn98": [9.6, 7.59, 5.21], "Zn99": [2.21, 3.16, 3.14], "Zn100": [2.88, 3.52, 6.08], "Zn101": [6.22, 1.35, 5.45], "Zn102": [4.68, 1.95, 2.15], "Zn103": [8.19, 5.8, 9.08], "Zn104": [2.58, 5.99, 4.05], "Sr105": [1.07, 9.6, 5.92]}}]}